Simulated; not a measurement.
{"formula": "In3GaN4", "space_group": "Cm", "property": "Pockels effect", "method": {"name": "r²SCAN perturbation theory for χ⁽²⁾, the Raman tensors, the Born charges and the vibrations at Γ, in a clamped cell at 0 K and at low optical frequency", "program": "The DFT code, with our own scripts for combining those by Veithen, Gonze and Ghosez's formula", "known_error": "The error of these figures isn't known, since our tests against measurement counted no such run."}, "caution": "Some of these results are doubtful; see the notes after them.", "values": {"largest_r_pm_per_V": null, "largest_n3r_pm_per_V": null, "largest_n3r_over_the_permittivity_along_the_field_pm_per_V": null}, "structure": {"cell": {"a": 12.681, "b": 3.449, "c": 5.992, "beta": 117.93}, "sites": [["In", "2a", 0, 0, 0], ["In", "2a", 0.2441, 0, 0.9068], ["In", "2a", 0.4888, 0, 0.4893], ["Ga", "2a", 0.7457, 0, 0.4176], ["N", "2a", 0.1947, 0, 0.2137], ["N", "2a", 0.4337, 0, 0.0975], ["N", "2a", 0.6827, 0, 0.6624], ["N", "2a", 0.9213, 0, 0.5933]], "relaxed_in": "r²SCAN", "starting_structure": "an ordered model of a disordered alloy, made by putting other elements into a structure from the Materials Project or the Crystallography Open Database and relaxing it with the learned potential PET-OMat"}, "ground_state": {"method": "r²SCAN", "program": "dft", "energy_above_hull_meV_per_atom": 47, "magnetic_order": "none"}, "notes_on_the_results": {"notes": ["This run failed a check, so its figures are only in these notes, as calculated, and aren't given as values. In r²SCAN the least direct gap is only 0.33 eV, which is too small for us to rely on a response of third order.", "The electrons' response keeps r²SCAN's own gap, which is about 0.3 eV on its k-mesh, though a mesh can miss the band edges. The cell is clamped, as above its acoustic resonances, so the part that a piezoelectric strain adds is left out.", "r in pm/V, with its electrons' and its ions' parts in brackets, and x along a, y along b and z normal to both: r₂₁ = −5.81 (−4.20, −1.61), r₂₃ = −5.12 (−4.00, −1.12), r₆₂ = −5.10 (−4.22, −0.89), r₄₂ = −4.72 (−4.04, −0.68), r₃₃ = −3.83 (−2.90, −0.93), r₅₁ = +3.77 (+2.32, +1.46), and the other independent entries are smaller.", "The largest coefficient for any polarisation of the light and direction of the field is 8.53 pm/V, for light polarised at θ = 62° from z and φ = 70° from x, and a field at θ = 58° from z and φ = 59° from x. The clamped permittivity along that field is 13.7.", "Of that coefficient, taken as positive, the electrons give +7.06 pm/V and the ions +1.47. The ions' largest parts come from the vibrations at 466 cm⁻¹ (+0.47 pm/V, with its kinetic energy 87% on N), 429 cm⁻¹ (+0.45 pm/V, with 88% on N and 10% on Ga) and 501 cm⁻¹ (+0.21 pm/V, with 94% on N).", "The electrons' refractive index n at low frequency is 2.837 for light polarised at θ = 38° from z and φ = 180° from x; 2.876 at θ = 52° from z and φ = 0° from x; 2.885 along b (x lies along a, and z is normal to a and b). A field E changes the refractive index n by −n³rE/2.", "The product n³r reaches 204 pm/V, for about the same light and field as r.", "The ratio of n³r to the clamped permittivity along the field reaches 14.9 pm/V, for about the same light and field as r.", "The remaining notes are on the crystal's structure and ground state.", "Another structure of this formula, one from the Materials Project in space group P6_3mc, lies 26 meV per atom below the crystal.", "In r²SCAN, a gap as narrow as this crystal's is often half the real one, or less."]}, "run_times": {"this_property": ["r²SCAN DFPT Raman tensors and χ⁽²⁾ with their ground state (8 atoms, 196 k-points, 1,008-point k-mesh for the density and further k-points of its own for the field's response): 6.2 min on 16 vCPUs (AMD EPYC).", "r²SCAN DFPT Γ-point phonons, permittivity and Born charges with their ground state (8 atoms, 384 k-points, 384-point k-mesh for the density and further k-points of its own for the field's response): 63 s on 16 vCPUs (AMD EPYC).", "Together these used 1.9 vCPU-hours."]}}